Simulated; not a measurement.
{"formula": "C12H10O4", "space_group": "P-1", "property": "band gap", "method": {"name": "HSE06, without phonons or spin–orbit coupling, but for the values that name the coupling", "program": "dft", "known_error": ""}, "notes": ["HSE06's band edges were sought on its k-mesh, at points where the ground state's bands lie at or near their edges, and where its own levels pointed to a narrower gap. So a place that symmetry doesn't fix is usually taken from those bands, and is only rough.", "Coordinates of k are in the reciprocal axes of the conventional cell."], "structure": {"cell": {"a": 7.213, "b": 8.266, "c": 8.828, "alpha": 68.59, "beta": 74.17, "gamma": 88.64}, "sites": [["C", "2i", 0.0141, 0.2742, 0.209], ["C", "2i", 0.0556, 0.1174, 0.1835], ["C", "2i", 0.055, 0.0362, 0.6985], ["C", "2i", 0.1281, 0.7946, 0.1488], ["C", "2i", 0.1264, 0.7224, 0.652], ["C", "2i", 0.2034, 0.0391, 0.5546], ["C", "2i", 0.2097, 0.1085, 0.0445], ["C", "2i", 0.2333, 0.8771, 0.5326], ["C", "2i", 0.2421, 0.9511, 0.0301], ["C", "2i", 0.3199, 0.3687, 0.4433], ["C", "2i", 0.3243, 0.1951, 0.4269], ["C", "2i", 0.3322, 0.27, 0.9204], ["H", "2i", 0.0976, 0.3946, 0.1202], ["H", "2i", 0.1538, 0.6022, 0.6302], ["H", "2i", 0.1838, 0.4245, 0.4298], ["H", "2i", 0.2425, 0.3695, 0.8636], ["H", "2i", 0.3321, 0.3575, 0.5669], ["H", "2i", 0.3558, 0.9361, 0.9282], ["H", "2i", 0.4088, 0.3253, 0.9841], ["H", "2i", 0.4386, 0.4541, 0.3419], ["H", "2i", 0.4189, 0.9945, 0.328], ["H", "2i", 0.4388, 0.2425, 0.8207], ["O", "2i", 0.0188, 0.1897, 0.7173], ["O", "2i", 0.1424, 0.6487, 0.1475], ["O", "2i", 0.3637, 0.8683, 0.3974], ["O", "2i", 0.4394, 0.1835, 0.2977]], "relaxed_in": "r²SCAN+rVV10", "starting_structure": "a measured one from the Crystallography Open Database"}, "values": {"band_gap_eV": 3.06, "gap_type": "indirect", "valence_top_at": "near k = (0.26, 0.13, 0.01)", "conduction_bottom_at": "near k = (0.02, 0.2, 0.49)", "least_direct_gap_eV": 3.2, "least_direct_gap_at": "near k = (0.12, 0.37, −0.25)", "band_gap_with_spin_orbit_eV": 3.06}, "ground_state": {"method": "r²SCAN+rVV10", "program": "dft", "energy_above_hull_meV_per_atom": 200, "band_gap_eV": 2.38, "magnetic_order": "none"}, "notes_on_the_results": {"notes": ["Spin–orbit coupling doesn't change the gap in r²SCAN on this structure, and so is taken not to change HSE06's.", "The remaining notes are on the crystal's structure and ground state.", "Its volume ends 7% smaller than in the measured structure from which it began. The calculation leaves out thermal and zero-point expansion."]}, "run_times": {"this_property": ["HSE06 single point with band energies (52 atoms, 36 k-points, bands at 10 k-points): 30 s on 32 vCPUs (AMD EPYC).", "r²SCAN single point, 2 runs (52 atoms): 6 s (24 k-points) and 14 s (96 k-points) on 16 vCPUs (AMD EPYC).", "r²SCAN single point with band energies, 3 runs (52 atoms, 24 k-points): from 12 s (bands at 30 k-points) to 23 s (bands at 94 k-points) on 16 vCPUs (AMD EPYC), summing to 50 s.", "r²SCAN+SOC single point with band energies (52 atoms, 24 k-points, with a search for the band edges over many further k-points): 17 s on 16 vCPUs (AMD EPYC).", "Together these used 39 vCPU-minutes.", "Of these, the runs added for a study of the band edges with spin–orbit coupling (methods run: r²SCAN, r²SCAN+SOC) used 23 vCPU-minutes.", "A calculation may also rest on runs that weren't added for it."]}}